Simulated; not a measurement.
{"formula": "Ca2YIn2", "space_group": "P4/mbm", "property": "orbital make-up of the electronic states", "method": {"name": "r²SCAN, with Löwdin's projections of the states", "program": "our DFT code", "known_error": "In our tests on 61 crystals, our DFT code and VASP agreed within 0.05 eV on a centre and 1 point on a share nine times in ten, but another choice of orbitals often changes a share by 10 to 60% of itself, and typically moves a centre by 0.1 eV, or by 0.3 for an early metal's d and 0.7 for a metal's p."}, "notes": ["Our DFT code projects the states on free atoms' orbitals, made orthogonal by Löwdin's method, and our own script averages over energy, so counts and shares are approximate."], "caution": "The crystal's structure or ground state is in some doubt; see the notes after the results.", "structure": {"cell": {"a": 8.628, "c": 4.106}, "sites": [["Ca", "4g", 0.1699, 0.6699, 0], ["Y", "2b", 0, 0, 0.5], ["In", "4h", 0.3718, 0.8718, 0.5]], "relaxed_in": "r²SCAN", "starting_structure": "a calculated one from the Alexandria database"}, "values": {"filled_shells": null, "shares_at_the_fermi_level_percent": null}, "ground_state": {"method": "r²SCAN", "program": "our DFT code", "energy_above_hull_meV_per_atom": 99, "magnetic_order": "ferromagnetic", "kind_of_order_is_decided_in_this_method": false}, "notes_on_the_results": {"notes": ["A run for this analysis departs from the ground state's: a moment differs by 0.47 μB. So one of the two isn't converged, or they are in different states. For that reason its figures, which follow, don't count as the crystal's values. Filled states per atom, of the shells that this analysis covers, with their centre, and in brackets their mean energies around the 10% and the 90% mark: Y 4d, 1.9 electrons at −0.98 eV (−3.82 to −0.14); In 5s, 1.5 electrons at −5.31 eV (−6.68 to −2.72); In 5p, 2.9 electrons at −1.37 eV (−3.67 to −0.32). Energies are from the Fermi level, and states are counted down to −17 eV. A shell may have gaps between its marks, and a little weight in a distant band can pull either one far out. The d shell of Y is wide enough to take in part of its neighbours' states, so its count can be too high.", "A run for this analysis departs from the ground state's: a moment differs by 0.47 μB. So one of the two isn't converged, or they are in different states. For that reason its figures, which follow, don't count as the crystal's values. States at the Fermi level, per eV and per atom of each element: Ca 3d 0.283, Y 4d 0.900, In 5s 0.009 and In 5p 0.349. So the states there are 23% Ca 3d, 37% Y 4d, 1% In 5s, 29% In 5p and 10% in other orbitals. The d shells of Ca and Y are wide enough to take in part of their neighbours' states, so their shares can be too high. All the states, of both spins, per eV and atom: 0.485 at the Fermi level. Below it they average 0.767 over 0.3 eV and 0.776 over 1.5 eV, and above it 0.534 and 0.885. Within 1.5 eV of the Fermi level, and averaged over about 0.1 eV, that density is highest (1.19) at +0.65 eV. It is lowest (0.49) at the Fermi level.", "The remaining notes are on the crystal's structure and ground state.", "The magnetic order is undecided, since the lowest states are too close to rank with confidence. DFT often gives a metal weak moments that the real one lacks, so this one's may not be real."]}, "run_times": {"this_property": ["Our DFT code, r²SCAN single point with density of states, 8 runs (10 atoms, 1,024-point k-mesh for the density of states, spin-polarised): from 69 s (144 k-points) to 7.4 min (637 k-points) on 16 vCPUs, summing to 26 min.", "Of these, the runs added for the analysis of the shells (methods run: r²SCAN) used 4.2 vCPU-hours.", "Of these, the runs added for the analysis of the Fermi level (methods run: r²SCAN) used 2.8 vCPU-hours.", "A calculation may also rest on runs that weren't added for it."]}}